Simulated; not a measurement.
{"formula": "NaSr2InCl8", "space_group": "P2/m", "property": "spin–orbit splittings at the band edges", "method": {"name": "r²SCAN with spin–orbit coupling", "program": "dft", "known_error": "In our tests on 11 semiconductors with no atom heavier than tellurium, r²SCAN's split-off energies were typically 5% under the measured ones (in Carrier and Wei, arXiv:cond-mat/0403409), while its gaps are usually too narrow, and its spin splittings have had only one test against measurement (Sakano et al., arXiv:1205.3005)."}, "notes": ["The bands, and so the gap, were made self-consistent with spin–orbit coupling, with no atom moved.", "The crystal has an inversion, which with time reversal keeps every level twofold, so no band's spins are split.", "Coordinates of k are in the reciprocal axes of the conventional cell.", "The remaining notes are on the crystal's structure and ground state.", "The gap of a halide in r²SCAN+rVV10 is typically 25 to 35% too narrow, by our tests."], "structure": {"cell": {"a": 6.228, "b": 8.532, "c": 6.444, "beta": 90.97}, "sites": [["Na", "1a", 0, 0, 0], ["Sr", "2l", 0.5, 0.2485, 0.5], ["In", "1b", 0, 0.5, 0], ["Cl", "2m", 0.2533, 0, 0.3365], ["Cl", "2n", 0.2318, 0.5, 0.3339], ["Cl", "4o", 0.2285, 0.2821, 0.86]], "relaxed_in": "r²SCAN+rVV10", "starting_structure": "a calculated one from the Alexandria database"}, "values": {"r²SCAN_gap_without_the_coupling_eV": 4.04, "r²SCAN_gap_with_the_coupling_eV": 4.04, "valence_top_at": "near k = (0.44, 0.5, −0.1)", "conduction_bottom_at": "Γ", "valence_spin_splitting_meV": 0, "valence_spin_splitting_coefficient_α_eV_Å": 0, "conduction_spin_splitting_meV": 0, "conduction_spin_splitting_coefficient_α_eV_Å": 0}, "ground_state": {"method": "r²SCAN+rVV10", "program": "dft", "energy_above_hull_meV_per_atom": 65, "magnetic_order": "none"}, "notes_on_the_results": {"notes": ["Without the coupling, neither edge is a threefold level that lies clear of the other bands, so no split-off energy is given."]}, "run_times": {"this_property": ["r²SCAN single point, 2 runs (12 atoms): 12 s (36 k-points) and 29 s (108 k-points) on 4 vCPUs (Intel Xeon).", "r²SCAN single point with band energies (12 atoms, 36 k-points, bands at 88 k-points): 5 s on 16 vCPUs (AMD EPYC).", "r²SCAN single point with band energies (12 atoms, 36 k-points, bands at 20 k-points): 30 s on 4 vCPUs (Intel Xeon).", "r²SCAN+SOC single point with band energies (12 atoms, 36 k-points, with a search for the band edges over many further k-points): 18 s on 16 vCPUs (Intel Xeon).", "Together these used 11 vCPU-minutes."]}}